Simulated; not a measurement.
{"title": "Infrared bands before and after a step. First ligand exchange, on hydroxylated monoclinic HfO₂(-111), with 2.3 terminal OH and 2.3 bridging OH per nm²: MoOCl₄ binds at O–H and loses Cl as HCl", "sort": "first ligand exchange", "process": "Steps of this sort occur in a precursor's half-cycle of atomic layer deposition. These molecules and this surface are one of many combinations that were calculated for comparison, and need not be a working process.", "notation": "A star marks what is bound to the surface.", "surface": "hydroxylated monoclinic HfO₂(-111), with 2.3 terminal OH and 2.3 bridging OH per nm²", "molecules": ["MoOCl₄, tetrachlorooxomolybdenum", "HCl, hydrogen chloride"], "series": [{"series": "on several surfaces: MoOCl₄ binds at X–H and loses Cl as HCl", "what_changes": "the surface", "here": "hydroxylated monoclinic HfO₂(-111), with 2.3 terminal OH and 2.3 bridging OH per nm²"}, {"series": "on hydroxylated monoclinic HfO₂(-111), with 2.3 terminal OH and 2.3 bridging OH per nm²: MOCl₄ binds at O–H and loses Cl as HCl", "what_changes": "the central atom M", "here": "Mo"}, {"series": "on hydroxylated monoclinic HfO₂(-111), with 2.3 terminal OH and 2.3 bridging OH per nm²: a precursor of Mo binds at O–H and loses Cl as HCl", "what_changes": "the rest of the precursor", "here": "MoOCl₄"}], "method": {"structures": "The slab was cut from the bulk crystal, with 3 trilayers, of which the lowest is held. Water was split on it, at places that were sought with the learned potential PET-MAD and ranked in r²SCAN+rVV10. Its back has the same ending, which is held too. The cell has r²SCAN+rVV10's own lattice constants. A terminal OH can lean over to bridge two Hf at almost no change of energy, so an adsorbate can move it. On the like face of ZrO₂ every OH is bridging. A learned potential (or in a few steps a rule) proposed the step's product, and r²SCAN+rVV10 in our DFT code relaxed it and the surface before the step. Lower forms may exist. The periodic cell is 11.87 by 12.09 Å at 114°, with about 10 Å of vacuum along z. For this record each method relaxed all but the 45 held atoms again, in that same cell, by our quasi-Newton optimiser on VASP's forces, to 0.015 eV/Å unless a doubt says otherwise.", "dft": "Plane-wave PAW DFT in VASP 6.6.1, with a cutoff of 520 eV, the Γ point alone, Gaussian smearing of 0.01 eV, a dipole correction, and no spin unless a note says so. A value is r²SCAN+rVV10's unless it names another method.", "vibrations": "Each method's force constants are from central differences of its forces, at ±0.03 Å, or ±0.015 Å for an H on C, N, O, F or another H. Only the atoms whose positions are listed move: the added and the reacting groups, some other groups whose bond to H the step stretches, shortens or turns, and some of the atoms that hold them. The others are held in place, and atoms that a translation of the slab relates share their constants.", "bands": "A band gathers nearby modes with one assignment, and gives their summed intensity and their mean wavenumber, weighted by the intensities of r²SCAN+rVV10's modes. Another method's modes, and those with every moving H replaced by D, are matched by overlap, and left out where that is poor. Modes under 300 cm⁻¹ aren't given, nor the slab's own, nor most that are dark because like groups move out of phase. A band's coupling is the kinetic energy that the held neighbours would have as free masses, as a share of its own. It's stated from 4%, where the band is less sure, and the band is left out from 8%, or from 30% for a ligand's own motion. Some that are given still lie among the slab's own phonons, and would mix with them.", "assignments": "Our code makes the assignments, by each bond's share of the potential energy and the bends' kinetic energies. Shares are rough for bends, and for bonds in a ring or a bridge, so a name with a share under half is unsure too. “On” lists a group's bonded neighbours, and a dash says nothing of a bond's order. Symmetric and antisymmetric compare a bridge's bonds to like atoms, and otherwise the like bonds of the atom that is named first. A skeletal bend changes the directions of the named atom's bonds to heavy atoms. Its share is scaled down above 1100 cm⁻¹, where such motion is mostly recoil. A group is called hydrogen-bonded if its H points towards a C, N, O or F within 2.2 Å, and weakly so within 2.6 Å. Those limits are 2.3 and 2.9 Å for a heavier chalcogen or halogen, and 1.8 and 2.05 Å for a hydride. A force constant is the Cartesian one between the bond's two atoms, along the bond, and not a valence one.", "intensities": "An intensity is the usual double-harmonic one, per mole of cells, for only the named directions of the field. The normal one is from the slope of the whole cell's dipole, so it includes the slab's screening, and is that for a field in the vacuum. That slope is found from the forces in fields of ±0.1 V/Å in PBEsol, and otherwise from the displacements. The in-plane one sums both directions, from PBEsol's Born charges by perturbation theory, with no dipole correction. These are rough on so few k-points, and what their sum misses zero by is taken off the slab's own heavy atoms. ", "anharmonicity": "“With anharmonicity” is an estimate for stretches of H, which takes each bond as a Morse oscillator whose exponent is from DFT's forces at ±0.06 Å, with one exponent for all of a carbon's H. It's rough for hydrogen-bonded groups."}, "known_errors": ["Against 27 measured bands of groups on oxides and nitrides, mostly as powders or films, r²SCAN+rVV10's wavenumbers (with anharmonicity for stretches of H, and otherwise harmonic) are a median 1.5% off, or 27 cm⁻¹, with 11 too high. 25 are within 6%, and the worst is 9% off. Of 24 differences of 20 cm⁻¹ or more between like bands, 19 have the right sign, and their median error is 60%. 2 more measured bands couldn't be matched with a calculated one. 1 hadn't finished, and couldn't turn the verdict. That missed our marks, which were a median of 2.5%, nine in ten within 6%, four signs in five, and differences to 50%.", "Intensities weren't checked on surfaces. In 21 measured bands of 8 small gases, r²SCAN+rVV10's are a median 18% off, and lie between 0.7 and 1.6 times the measured ones, which are themselves unsure by 10 to 20%.", "The former's intensities of over 10 km/mol changed by a median of under 1% (at most 87%).", "The former's intensities of over 10 km/mol changed by a median 3% (at most 25%).", "Wavenumbers are unscaled, and are for this one structure at rest, with its periodic images moving in phase. Overtones, Fermi resonances, line widths, temperature, other conformers and sites, and coupling to groups that are held are all left out."], "before_the_step": {"moving_atoms": "HfH₃O₄", "modes_given": "10 of 24", "strongest_left_out_for_their_coupling": ["antisymmetric Hf–O stretch of OH on two Hf", "symmetric Hf–O stretch of OH on two Hf", "Hf–O stretch of OH on two Hf"], "positions_Å": "Hf97 -3.62 9.28 13.55; O109 -1.55 8.93 14.15; O115 -5.19 6.40 14.84; O116 1.07 10.07 14.84; H118 -4.68 7.15 15.24; H119 1.59 10.83 15.24; O121 -3.91 8.69 15.47; H124 -3.13 8.65 16.02"}, "after_the_step": {"moving_atoms": "Hf₃MoH₂O₅Cl₃", "modes_given": "12 of 42", "strongest_left_out_for_their_coupling": ["antisymmetric Hf–O stretch of O on three Hf and Mo", "Hf–O stretch of O on three Hf and Mo", "antisymmetric Hf–O stretch of OH on two Hf"], "positions_Å": "Hf97 -3.63 9.37 13.44; Hf100 -1.10 6.86 13.63; Hf107 -0.57 10.92 13.95; O109 -1.71 8.93 14.38; O115 -5.24 6.27 14.83; O116 1.23 10.05 14.76; H119 1.69 10.71 15.32; O121 -3.39 7.55 16.20; H124 -4.67 6.75 15.47; Mo127 -2.15 8.68 16.57; O128 -2.20 8.84 18.24; Cl130 -0.37 7.18 16.37; Cl131 -3.85 10.37 15.94; Cl132 -0.82 10.86 16.55"}, "difference_spectrum": {"about": "r²SCAN+rVV10's harmonic spectrum of the moving groups alone, after the step less before, for a field along the normal, with Gaussian lines 20 cm⁻¹ wide at half height. These are its largest peaks above 1150 cm⁻¹ that come from the bands given, each as the km/mol of one line of the same height. A band that only shifts makes a loss beside a gain, though one of the two can be too low or too weak to be listed. Gases aren't included. Nor are any groups that were held, whose intensities can change by as much or more, as an adsorbate screens or turns them.", "peaks": [{"per_cm": 3809, "mostly": "O–H stretch of OH on Hf"}, {"per_cm": 3447, "mostly": "O–H stretch of hydrogen-bonded OH on two Hf"}, {"per_cm": 3398, "mostly": "O–H stretch of hydrogen-bonded OH on two Hf"}, {"per_cm": 3110, "mostly": "O–H stretch of hydrogen-bonded OH on two Hf"}], "held_groups": "By PBEsol's forces in fields of ±0.1 V/Å, and with each bond as a local mode, the held bonds' stretches' summed normal intensity goes from 62 to 47 km/mol for 3 O–H."}, "run_times": ["r²SCAN+rVV10 relaxation in VASP, after a rough warm-up in PBEsol, 3 runs (126 to 130 atoms): 1,582 to 7,788 s each on 32 vCPUs (AMD EPYC).", "r²SCAN+rVV10 force constants and dipole derivatives by finite differences in VASP, after a rough warm-up in PBEsol, 8 runs (126 to 130 atoms): 2,249 to 13,240 s each on 32 vCPUs (AMD EPYC).", "rev-vdW-DF2 relaxation in VASP, after a rough warm-up in PBEsol, 3 runs (126 to 130 atoms): 1,130 to 11,230 s each on 16 vCPUs (AMD EPYC).", "rev-vdW-DF2 force constants and dipole derivatives by finite differences in VASP, after a rough warm-up in PBEsol, 6 runs (126 to 130 atoms): 1,731 to 10,870 s each on 16 vCPUs (AMD EPYC, Intel Xeon).", "PBEsol relaxation in VASP, after a rough warm-up in PBEsol, 3 runs (126 to 130 atoms): 1,282 to 9,622 s each on 16 vCPUs (AMD EPYC).", "PBEsol force constants and dipole derivatives by finite differences in VASP, after a rough warm-up in PBEsol, 6 runs (126 to 130 atoms): 1,556 to 11,665 s each on 16 vCPUs (AMD EPYC).", "PBEsol Born charges by perturbation theory in VASP, after a rough warm-up in PBEsol, 2 runs (126 to 130 atoms): 9,593 to 11,899 s each on 16 vCPUs (AMD EPYC).", "PBEsol forces in two fields along the normal in VASP, after a rough warm-up in PBEsol, 2 runs (126 to 130 atoms): 695 to 1,189 s each on 16 vCPUs (AMD EPYC)."]}